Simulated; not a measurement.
{"series": "Core levels of the products of the adsorption of tBuOH on bare oxides", "what_changes": "the oxide", "about": "These values are gathered from the members' own records, and the series may have further members that aren't given here. A pair of members is compared in the methods that have both. The methods disagree on it if two put it in opposite orders, each by more than any stated margin, and it's otherwise too close to tell if one is within that margin. Signs are counted likewise. A percentage is null where the mean size is within the margin. Agreement between methods doesn't show that they're right.", "quantities": [{"quantity": "O 1s binding energy from the clean face's vacuum level, in eV", "methods_and_checks": ["Plane-wave PAW DFT in VASP 6.6.1, as the difference of total energies with and without a core hole, corrected on a surface for the hole's periodic images. Each functional takes the same structure, which r²SCAN+rVV10 in our DFT code relaxed, mostly from a learned potential's proposal. Each element's binding energies are tied to one measured line, so the functionals' agreement on their size shows little, and it's their changes between members that test them. The runs have a frozen core, and on our test molecules r²SCAN's 2p shifts of Al, Si, P and S were on average 6 to 7% larger than all-electron PySCF's, by up to 0.6 eV, and some metals' were off by as large a share or more. A small shift whose initial- and final-state parts nearly cancel can be off by a larger one. A member with unlike atoms of an element gives the sort that its note names. Unless the quantity names an element, that atom can be of another element from one member to the next, as the one that binds comes first. Outside metals each face has its own zero, its vacuum level, so a change of binding energy between faces includes that of their potentials, and spectra wouldn't show it as it stands. Members can differ in their site and coverage, and their own records have the known errors."], "members": [{"member": "bare monoclinic ZrO₂(-111)", "note": "1s of O in C4H9O, bonded to C, and to Zr of the surface; its sort is unchecked against measurements", "r²SCAN": 535.68, "HSE06": 535.64, "PBEsol": 535.87}, {"member": "bare monoclinic HfO₂(-111)", "note": "1s of O in C4H9O, bonded to C, and to Hf of the surface; its sort is unchecked against measurements", "r²SCAN": 535.59, "HSE06": 535.53, "PBEsol": 535.75}], "agreement": {"margin": 0.1, "all methods": {"on_each_member's_sign": {"agree": 2, "disagree": 0}, "on_each_pair's_order": {"agree": 0, "disagree": 0, "too_close_to_tell": 1}}, "HSE06 against r²SCAN": {"on_each_member's_sign": {"agree": 2, "disagree": 0}, "on_each_pair's_order": {"agree": 0, "disagree": 0, "too_close_to_tell": 1}, "mean_difference": -0.05, "mean_absolute_difference_as_percent_of_the_mean_size": 0.0, "mean_absolute_difference_in_changes_between_members_as_percent_of_their_mean_size": null}, "PBEsol against r²SCAN": {"on_each_member's_sign": {"agree": 2, "disagree": 0}, "on_each_pair's_order": {"agree": 0, "disagree": 0, "too_close_to_tell": 1}, "mean_difference": 0.175, "mean_absolute_difference_as_percent_of_the_mean_size": 0.0, "mean_absolute_difference_in_changes_between_members_as_percent_of_their_mean_size": null}}}, {"quantity": "shift from free tBuOH's O bonded to H and C, in eV", "methods_and_checks": ["Plane-wave PAW DFT in VASP 6.6.1, as the difference of total energies with and without a core hole, corrected on a surface for the hole's periodic images. Each functional takes the same structure, which r²SCAN+rVV10 in our DFT code relaxed, mostly from a learned potential's proposal. Each element's binding energies are tied to one measured line, so the functionals' agreement on their size shows little, and it's their changes between members that test them. The runs have a frozen core, and on our test molecules r²SCAN's 2p shifts of Al, Si, P and S were on average 6 to 7% larger than all-electron PySCF's, by up to 0.6 eV, and some metals' were off by as large a share or more. A small shift whose initial- and final-state parts nearly cancel can be off by a larger one. A member with unlike atoms of an element gives the sort that its note names. Unless the quantity names an element, that atom can be of another element from one member to the next, as the one that binds comes first. Outside metals each face has its own zero, its vacuum level, so a change of binding energy between faces includes that of their potentials, and spectra wouldn't show it as it stands. Members can differ in their site and coverage, and their own records have the known errors."], "members": [{"member": "bare monoclinic ZrO₂(-111)", "note": "1s of O in C4H9O, bonded to C, and to Zr of the surface; counted from free tBuOH's O bonded to H and C; its sort is unchecked against measurements", "r²SCAN": -2.6, "HSE06": -2.63, "PBEsol": -2.47}, {"member": "bare monoclinic HfO₂(-111)", "note": "1s of O in C4H9O, bonded to C, and to Hf of the surface; counted from free tBuOH's O bonded to H and C; its sort is unchecked against measurements", "r²SCAN": -2.68, "HSE06": -2.74, "PBEsol": -2.59}], "agreement": {"margin": 0.1, "all methods": {"on_each_member's_sign": {"agree": 2, "disagree": 0}, "on_each_pair's_order": {"agree": 0, "disagree": 0, "too_close_to_tell": 1}}, "HSE06 against r²SCAN": {"on_each_member's_sign": {"agree": 2, "disagree": 0}, "on_each_pair's_order": {"agree": 0, "disagree": 0, "too_close_to_tell": 1}, "mean_difference": -0.045, "mean_absolute_difference_as_percent_of_the_mean_size": 1.7, "mean_absolute_difference_in_changes_between_members_as_percent_of_their_mean_size": null}, "PBEsol against r²SCAN": {"on_each_member's_sign": {"agree": 2, "disagree": 0}, "on_each_pair's_order": {"agree": 0, "disagree": 0, "too_close_to_tell": 1}, "mean_difference": 0.11, "mean_absolute_difference_as_percent_of_the_mean_size": 4.2, "mean_absolute_difference_in_changes_between_members_as_percent_of_their_mean_size": null}}}, {"quantity": "C 1s binding energy from the clean face's vacuum level, in eV", "methods_and_checks": ["Plane-wave PAW DFT in VASP 6.6.1, as the difference of total energies with and without a core hole, corrected on a surface for the hole's periodic images. Each functional takes the same structure, which r²SCAN+rVV10 in our DFT code relaxed, mostly from a learned potential's proposal. Each element's binding energies are tied to one measured line, so the functionals' agreement on their size shows little, and it's their changes between members that test them. The runs have a frozen core, and on our test molecules r²SCAN's 2p shifts of Al, Si, P and S were on average 6 to 7% larger than all-electron PySCF's, by up to 0.6 eV, and some metals' were off by as large a share or more. A small shift whose initial- and final-state parts nearly cancel can be off by a larger one. A member with unlike atoms of an element gives the sort that its note names. Unless the quantity names an element, that atom can be of another element from one member to the next, as the one that binds comes first. Outside metals each face has its own zero, its vacuum level, so a change of binding energy between faces includes that of their potentials, and spectra wouldn't show it as it stands. Members can differ in their site and coverage, and their own records have the known errors."], "members": [{"member": "bare monoclinic ZrO₂(-111)", "note": "1s of C in C4H9O, bonded to O and 3 C; its sort is unchecked against measurements", "r²SCAN": 291.33, "HSE06": 291.4, "PBEsol": 291.43}, {"member": "bare monoclinic HfO₂(-111)", "note": "1s of C in C4H9O, bonded to O and 3 C; its sort is unchecked against measurements", "r²SCAN": 291.48, "HSE06": 291.54, "PBEsol": 291.57}], "agreement": {"margin": 0.1, "all methods": {"on_each_member's_sign": {"agree": 2, "disagree": 0}, "on_each_pair's_order": {"agree": 1, "disagree": 0}}, "HSE06 against r²SCAN": {"on_each_member's_sign": {"agree": 2, "disagree": 0}, "on_each_pair's_order": {"agree": 1, "disagree": 0}, "mean_difference": 0.065, "mean_absolute_difference_as_percent_of_the_mean_size": 0.0, "mean_absolute_difference_in_changes_between_members_as_percent_of_their_mean_size": 6.7}, "PBEsol against r²SCAN": {"on_each_member's_sign": {"agree": 2, "disagree": 0}, "on_each_pair's_order": {"agree": 1, "disagree": 0}, "mean_difference": 0.095, "mean_absolute_difference_as_percent_of_the_mean_size": 0.0, "mean_absolute_difference_in_changes_between_members_as_percent_of_their_mean_size": 6.7}}}, {"quantity": "shift from free tBuOH's C bonded to O and 3 C, in eV", "methods_and_checks": ["Plane-wave PAW DFT in VASP 6.6.1, as the difference of total energies with and without a core hole, corrected on a surface for the hole's periodic images. Each functional takes the same structure, which r²SCAN+rVV10 in our DFT code relaxed, mostly from a learned potential's proposal. Each element's binding energies are tied to one measured line, so the functionals' agreement on their size shows little, and it's their changes between members that test them. The runs have a frozen core, and on our test molecules r²SCAN's 2p shifts of Al, Si, P and S were on average 6 to 7% larger than all-electron PySCF's, by up to 0.6 eV, and some metals' were off by as large a share or more. A small shift whose initial- and final-state parts nearly cancel can be off by a larger one. A member with unlike atoms of an element gives the sort that its note names. Unless the quantity names an element, that atom can be of another element from one member to the next, as the one that binds comes first. Outside metals each face has its own zero, its vacuum level, so a change of binding energy between faces includes that of their potentials, and spectra wouldn't show it as it stands. Members can differ in their site and coverage, and their own records have the known errors."], "members": [{"member": "bare monoclinic ZrO₂(-111)", "note": "1s of C in C4H9O, bonded to O and 3 C; counted from free tBuOH's C bonded to O and 3 C; its sort is unchecked against measurements", "r²SCAN": -0.88, "HSE06": -0.89, "PBEsol": -0.88}, {"member": "bare monoclinic HfO₂(-111)", "note": "1s of C in C4H9O, bonded to O and 3 C; counted from free tBuOH's C bonded to O and 3 C; its sort is unchecked against measurements", "r²SCAN": -0.72, "HSE06": -0.75, "PBEsol": -0.74}], "agreement": {"margin": 0.1, "all methods": {"on_each_member's_sign": {"agree": 2, "disagree": 0}, "on_each_pair's_order": {"agree": 1, "disagree": 0}}, "HSE06 against r²SCAN": {"on_each_member's_sign": {"agree": 2, "disagree": 0}, "on_each_pair's_order": {"agree": 1, "disagree": 0}, "mean_difference": -0.02, "mean_absolute_difference_as_percent_of_the_mean_size": 2.5, "mean_absolute_difference_in_changes_between_members_as_percent_of_their_mean_size": 12.5}, "PBEsol against r²SCAN": {"on_each_member's_sign": {"agree": 2, "disagree": 0}, "on_each_pair's_order": {"agree": 1, "disagree": 0}, "mean_difference": -0.01, "mean_absolute_difference_as_percent_of_the_mean_size": 1.3, "mean_absolute_difference_in_changes_between_members_as_percent_of_their_mean_size": 12.5}}}, {"quantity": "shift from free tBuOH's C bonded to 3 H and C, in eV", "methods_and_checks": ["Plane-wave PAW DFT in VASP 6.6.1, as the difference of total energies with and without a core hole, corrected on a surface for the hole's periodic images. Each functional takes the same structure, which r²SCAN+rVV10 in our DFT code relaxed, mostly from a learned potential's proposal. Each element's binding energies are tied to one measured line, so the functionals' agreement on their size shows little, and it's their changes between members that test them. The runs have a frozen core, and on our test molecules r²SCAN's 2p shifts of Al, Si, P and S were on average 6 to 7% larger than all-electron PySCF's, by up to 0.6 eV, and some metals' were off by as large a share or more. A small shift whose initial- and final-state parts nearly cancel can be off by a larger one. A member with unlike atoms of an element gives the sort that its note names. Unless the quantity names an element, that atom can be of another element from one member to the next, as the one that binds comes first. Outside metals each face has its own zero, its vacuum level, so a change of binding energy between faces includes that of their potentials, and spectra wouldn't show it as it stands. Members can differ in their site and coverage, and their own records have the known errors."], "members": [{"member": "bare monoclinic ZrO₂(-111)", "note": "1s of C in C4H9O, bonded to 3 H and C; counted from free tBuOH's C bonded to 3 H and C; its sort is unchecked against measurements", "r²SCAN": -0.84, "HSE06": -0.86, "PBEsol": -0.84}, {"member": "bare monoclinic HfO₂(-111)", "note": "1s of C in C4H9O, bonded to 3 H and C; counted from free tBuOH's C bonded to 3 H and C; its sort is unchecked against measurements", "r²SCAN": -0.53, "HSE06": -0.54, "PBEsol": -0.54}], "agreement": {"margin": 0.1, "all methods": {"on_each_member's_sign": {"agree": 2, "disagree": 0}, "on_each_pair's_order": {"agree": 1, "disagree": 0}}, "HSE06 against r²SCAN": {"on_each_member's_sign": {"agree": 2, "disagree": 0}, "on_each_pair's_order": {"agree": 1, "disagree": 0}, "mean_difference": -0.015, "mean_absolute_difference_as_percent_of_the_mean_size": 2.2, "mean_absolute_difference_in_changes_between_members_as_percent_of_their_mean_size": 3.2}, "PBEsol against r²SCAN": {"on_each_member's_sign": {"agree": 2, "disagree": 0}, "on_each_pair's_order": {"agree": 1, "disagree": 0}, "mean_difference": -0.005, "mean_absolute_difference_as_percent_of_the_mean_size": 0.7, "mean_absolute_difference_in_changes_between_members_as_percent_of_their_mean_size": 3.2}}}, {"quantity": "shift from the substrate's own line, of a surface atom that the species has changed, in eV", "methods_and_checks": ["Plane-wave PAW DFT in VASP 6.6.1, as the difference of total energies with and without a core hole, corrected on a surface for the hole's periodic images. Each functional takes the same structure, which r²SCAN+rVV10 in our DFT code relaxed, mostly from a learned potential's proposal. Each element's binding energies are tied to one measured line, so the functionals' agreement on their size shows little, and it's their changes between members that test them. The runs have a frozen core, and on our test molecules r²SCAN's 2p shifts of Al, Si, P and S were on average 6 to 7% larger than all-electron PySCF's, by up to 0.6 eV, and some metals' were off by as large a share or more. A small shift whose initial- and final-state parts nearly cancel can be off by a larger one. A member with unlike atoms of an element gives the sort that its note names. Unless the quantity names an element, that atom can be of another element from one member to the next, as the one that binds comes first. Outside metals each face has its own zero, its vacuum level, so a change of binding energy between faces includes that of their potentials, and spectra wouldn't show it as it stands. Members can differ in their site and coverage, and their own records have the known errors."], "members": [{"member": "bare monoclinic ZrO₂(-111)", "note": "3d5/2 of surface Zr bonded to 5 O, and to O of the species; its sort is unchecked against measurements", "r²SCAN": -0.14, "HSE06": -0.13, "PBEsol": -0.14}, {"member": "bare monoclinic HfO₂(-111)", "note": "4f7/2 of surface Hf bonded to 6 O, and to O of the species; its sort is unchecked against measurements", "r²SCAN": -0.38, "HSE06": -0.38, "PBEsol": -0.37}], "agreement": {"margin": 0.1, "all methods": {"on_each_member's_sign": {"agree": 2, "disagree": 0}, "on_each_pair's_order": {"agree": 1, "disagree": 0}}, "HSE06 against r²SCAN": {"on_each_member's_sign": {"agree": 2, "disagree": 0}, "on_each_pair's_order": {"agree": 1, "disagree": 0}, "mean_difference": 0.005, "mean_absolute_difference_as_percent_of_the_mean_size": 1.9, "mean_absolute_difference_in_changes_between_members_as_percent_of_their_mean_size": 4.2}, "PBEsol against r²SCAN": {"on_each_member's_sign": {"agree": 2, "disagree": 0}, "on_each_pair's_order": {"agree": 1, "disagree": 0}, "mean_difference": 0.005, "mean_absolute_difference_as_percent_of_the_mean_size": 1.9, "mean_absolute_difference_in_changes_between_members_as_percent_of_their_mean_size": 4.2}}}]}